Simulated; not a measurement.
{"material": "amorphous In₄₆Ge₂₂Sn₁₉Zn₁₃ oxide", "nominal_atomic_percent": {"Ge": 8.33, "In": 17.42, "O": 62.12, "Sn": 7.2, "Zn": 4.92}, "how_its_cells_were_made": "The learned potential PET-MAD-S 1.6 cooled 6 melts of about 101 atoms (starting temperature 3300 to 4100 K) at 72 to 89 K/ps, with its pressure corrected to DFT's, to 45% of their starting temperature, and then to 300 K in a few ps. VASP, in r²SCAN+rVV10 without spin, then relaxed each glass's atoms and volume at 0 K. Springs kept the hot anions from pairing. So fast a quench leaves more disorder than a real glass has, and the composition may really crystallise or unmix.", "cells": 6, "density": {"method": "The volume that VASP's r²SCAN+rVV10 gave after the learned potential's quench.", "known_error": "It was 4% from the measured density (root mean square) in 45 oxide glasses and dense films.", "g_per_cm3": 6.27}, "thermal_conductivity": {"method": "Calculated by the harmonic theory of Allen and Feldman, in r²SCAN+rVV10 without spin, by our plane-wave PAW DFT code. That relaxed each cell's atoms again at its volume, to 0.003 eV/Å, and found its force constants by perturbation theory, at 500 eV and Γ. They were interpolated to 4×4×4 wavevectors, with the long-ranged forces of the Born charges. A mode's diffusivity sums its couplings to the others by the heat flux, and we gave that sum's delta function a Gaussian's standard deviation of 0.99 to 1.1 meV, which is four spacings of the lower half of the modes. The modes have Bose–Einstein statistics, and the structure is frozen at every temperature. Anharmonicity, the long free paths of sound waves, any electrons' heat and a film's interfaces are left out.", "known_error": "It usually reads low, and it failed its check on films. For about 55 bulk oxide glasses at room temperature, it gave a median 0.8 of the measured value, and 0.65 to 1.1 for eight in ten. About a quarter of those were measured as diffusivities, which we multiplied by our own heat capacities. For 19 oxide and nitride films the median was 0.8 too, but that range was 0.5 to 1.6, and it predicted the changes between one laboratory's films no better than assuming none. In–Zn and In–Ga–Zn oxides read 0.45 to 0.75, and no oxide of Hf or Zr could be checked. Other temperatures are nearly unchecked, and the cold values can be much lower still, as Si₃N₄'s was at 100 K.", "numerical_tests": "In tests on three to fourteen oxide cells each, other k-points, a higher cutoff or HSE06 moved the value at 300 K by under 2%. Twice the atoms moved Al₂O₃'s by 2%, and SiO₂'s by −1 ± 8%. VASP's force constants, with our own sum, agreed within 3% in two cells.", "at_300_k_w_per_m_k": 0.757, "its_standard_error_over_the_cells": 0.01, "by_cell_at_300_k_w_per_m_k": {"1": 0.765, "2": 0.755, "3": 0.811, "4": 0.704, "5": 0.773, "6": 0.734}, "thermal_diffusivity_at_300_k_mm2_per_s": 0.303, "by_temperature_w_per_m_k": {"100 K": 0.429, "150 K": 0.561, "200 K": 0.651, "250 K": 0.713, "300 K": 0.757, "400 K": 0.81, "500 K": 0.839, "600 K": 0.856}}, "minimum_thermal_conductivity": {"method": "Cahill and Pohl's formula, for comparison, with the speeds of sound from Voigt's averages of VASP's r²SCAN+rVV10 elastic constants. For those a learned potential proposed how the ions follow a strain.", "known_error": "For about 75 oxides and nitrides, the value at 300 K was a median 1.0 times the measured one, and 0.7 to 1.6 for eight in ten. Such cells' Young's moduli average about a fifth under the measured ones, so the speeds are probably a tenth low.", "longitudinal_and_transverse_speeds_km_per_s": [4.94, 2.51], "at_300_k_w_per_m_k": 0.92, "at_high_temperature_w_per_m_k": 1.0}, "thermodynamics": {"method": "Our harmonic sums over the same r²SCAN+rVV10 modes of our DFT code, at constant volume.", "known_error": "They weren't checked against measurements. They leave out anharmonicity, expansion, the glass transition and the configurational entropy.", "heat_capacity_j_per_g_k": {"100 K": 0.175, "150 K": 0.255, "200 K": 0.318, "250 K": 0.364, "300 K": 0.398, "400 K": 0.442, "500 K": 0.467, "600 K": 0.482}, "vibrational_entropy_at_300_k_j_per_k_and_mole_of_atoms": 20.9, "zero_point_energy_mev_per_atom": 66.4}, "vibrations": {"method": "Our sums over the same harmonic r²SCAN+rVV10 modes and Allen–Feldman diffusivities of our DFT code, with the cells pooled. A participation ratio is 1 where all atoms share a mode's energy equally.", "known_error": "They weren't checked against measurements. In four cells of various glasses, VASP's wavenumbers agreed within about 5 cm⁻¹ (root mean square). So small a cell describes the lowest band poorly, and overstates a localised mode's participation ratio.", "columns": ["per cent of the modes", "their mean diffusivity in mm²/s", "per cent of the conductivity at 300 K", "their mean participation ratio at Γ", "per cent of the infrared intensity at Γ, by the Born charges of every cell"], "by_wavenumber_per_cm": {"0 to 50": [1.9, 0.822, 6.7, 0.19, 0.2], "50 to 100": [8.7, 0.473, 17.6, 0.27, 1.3], "100 to 150": [10.9, 0.409, 18.7, 0.32, 2.4], "150 to 200": [9.7, 0.355, 14.0, 0.38, 4.5], "200 to 250": [8.7, 0.285, 9.8, 0.4, 5.4], "250 to 300": [7.8, 0.23, 6.7, 0.38, 6.9], "300 to 350": [6.3, 0.197, 4.4, 0.32, 7.7], "350 to 400": [5.7, 0.198, 3.8, 0.27, 10.0], "400 to 450": [6.0, 0.219, 4.1, 0.26, 13.1], "450 to 500": [6.3, 0.239, 4.3, 0.25, 12.8], "500 to 550": [5.7, 0.238, 3.5, 0.23, 7.2], "550 to 600": [5.2, 0.196, 2.4, 0.2, 5.7], "600 to 650": [4.4, 0.169, 1.6, 0.17, 7.0], "650 to 700": [3.9, 0.143, 1.1, 0.13, 5.2], "700 to 750": [3.5, 0.117, 0.7, 0.11, 4.4], "750 to 800": [3.2, 0.097, 0.5, 0.09, 3.8], "800 to 850": [1.8, 0.047, 0.1, 0.04, 1.9], "850 to 900": [0.2, 0.011, 0.0, 0.02, 0.2], "900 to 950": [0.1, 0.024, 0.0, 0.01, 0.2], "950 to 1000": [0.1, 0.023, 0.0, 0.01, 0.2]}}, "dielectric_response": {"method": "Perturbation theory in r²SCAN+rVV10 by our DFT code, on a shifted 2×2×2 mesh, with the ions' part from the harmonic modes at Γ. One soft mode can dominate that part in a cell, so these are medians over every cell.", "known_error": "These weren't themselves checked against measurements. In 356 oxide cells both constants were a median 2% above those of a method in VASP, whose static constant erred by about 25% against measured oxides. That one was 1.6 to 1.8 times too high for five of nine films with much La or Zr, and only 0.4 to 0.6 of the four highest measured constants, those of Nb₂O₅, SrTa₂O₆, LaLuO₃ and a bismuth borate.", "electronic_dielectric_constant": 4.17, "static_dielectric_constant": 14.9, "mean_born_charges_e": {"Ge": 3.58, "In": 3.33, "O": -2.06, "Sn": 4.04, "Zn": 2.19}}, "run_times": ["r²SCAN+rVV10 relaxation, perturbation theory with a field and Allen–Feldman sums in our DFT code, 6 runs (98 to 103 atoms): 558 to 1,048 s each on 16 vCPUs (AMD EPYC, Intel Xeon)."]}